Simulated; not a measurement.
{"property": "energy of a planar fault in a random alloy", "host": "GaN", "host_structure": "wurtzite", "alloy": "Ga(1−x)In(x)N at x = 0.167", "fault": "I2 stacking fault on (0 0 0 1)", "series": ["The I2 stacking fault on (0 0 0 1) in wurtzite Ga(1−x)In(x)N"], "definition": "The energy is the excess over the same cell before it slips, for each unit of area. It's the mean over six planes, each slipped in turn in its three directions, with no atoms changing places, and so with no segregation. The alloy is taken as random, in the host's structure, and needn't be stable so.", "method": "r²SCAN, with plane waves and PAW, in a leaning periodic cell of 144 atoms with no vacuum, and one fault in its 16 Å. The cell is a special quasirandom one of our own making, with as many guests in each plane, annealed so that their pairs, and the changes in those on slipping, are near a random alloy's. Its volume and c/a and atoms were relaxed. After each slip the atoms and the cell's height relaxed again. The plane waves faded out smoothly about a cutoff of 510 eV, with Gaussian smearing of 0.02 eV, and energies are taken to zero width. It was relaxed on 2×2×1 k-points, and its energy is on 3×3×2. The DFT code's search for lower electronic states ran on each final structure, and included magnetic ones. HSE06 and PBEsol repeated every slip as single points on r²SCAN's structures, at 480 and 480 eV. The structures were scaled by 1.000 for PBEsol, which brings the pure host to that functional's own volume. HSE06 took the coarser mesh, and its energies add r²SCAN's change from that to the finer one. There is no spin–orbit coupling, and no vibration or temperature. r²SCAN took 3 such cells, from different seeds, and the energy is their mean. The other methods took the first alone, and add r²SCAN's change from that to the mean. The details below are the first's.", "known_errors": "The changes from the pure host missed their check against six measured alloys, of Cu, Ag, Ni and Ge. All fell, as measured, but five fell too far, and the median error was 91% (19 mJ/m²). In Cu that can take the energy below zero, where the measured ones stay positive. The one semiconductor was GeSi, whose measured change is within its own error. Real alloys needn't be random. Denser k-meshes moved three metallic alloys' energies by about 2 mJ/m² or less, which is up to a third of a small one. Six pure metals in this short cell were within 3 mJ/m² of their own records, which is 16% for Ag. Dilute cells from different seeds can be alike, and then understate the error.", "fault_energy_mJ_per_m2": {"r2SCAN": 61.9, "HSE06": 78.3, "PBEsol": 51.1}, "agreement": "The methods agree on the sign. They span 27.2, or 43% of their mean size.", "by_cell_r2SCAN_mJ_per_m2": [58.3, 59.3, 68.0], "by_slip_mJ_per_m2": {"r2SCAN": [60.9, 57.9, 63.7, 79.7, 73.8, 61.0, 59.1, 72.7, 71.5, 50.1, 50.2, 44.0, 48.6, 62.6, 48.3, 49.1, 57.0, 39.0], "HSE06": [77.1, 74.2, 79.9, 95.2, 89.2, 77.5, 75.7, 88.6, 87.6, 66.7, 66.8, 61.4, 65.6, 78.9, 65.3, 66.2, 73.4, 56.3], "PBEsol": [49.8, 47.2, 52.6, 67.1, 60.8, 49.5, 47.7, 60.3, 59.1, 40.0, 40.2, 34.7, 39.1, 52.3, 38.8, 39.2, 46.6, 29.8]}, "standard_deviation_of_single_slips_r2SCAN_mJ_per_m2": 11.2, "at_the_fault_r2SCAN": {"on_the_coarser_mesh_mJ_per_m2": 64.6, "expansion_along_the_normal_ang": 0.014, "bonds_across_a_plane": {"Ga–N": {"count": 30.0, "mean_ang": 1.957}, "In–N": {"count": 6.0, "mean_ang": 2.124}}}, "before_the_slip_r2SCAN": {"a_ang": 3.243, "c_ang": 5.272, "a_over_the_host's": 1.0186, "bonds_in_the_cell": {"Ga–N": {"count": 240.0, "mean_ang": 1.958}, "In–N": {"count": 48.0, "mean_ang": 2.124}}, "mean_bader_charges_e": {"Ga": 1.66, "In": 1.57, "N": -1.65}, "cell_ang": [[9.728, -5.617, 0.0], [0.0, 11.233, 0.0], [0.0, 0.0, 15.816]], "atoms_ang": ["Ga 1.678 0.975 0.247", "Ga 3.230 3.699 0.366", "Ga 4.877 0.953 0.316", "Ga 6.455 3.741 0.358", "Ga 8.050 0.916 0.319", "In -0.037 9.396 0.266", "In 1.635 6.524 0.333", "Ga 3.338 -1.835 0.301", "Ga 4.879 6.584 0.384", "Ga 6.501 -1.836 0.366", "Ga 8.070 -4.682 0.351", "Ga -0.021 3.735 0.276", "N 1.754 1.005 2.172", "N 3.233 3.752 2.345", "N 4.894 0.929 2.289", "N 6.460 3.715 2.325", "N 8.070 0.947 2.291", "N -0.133 9.315 2.389", "N 1.624 6.606 2.485", "N 3.407 -1.935 2.250", "N 4.862 6.554 2.342", "N 6.526 -1.861 2.343", "N 7.993 -4.766 2.310", "N -0.016 3.917 2.217", "Ga 3.296 1.862 2.929", "Ga 4.871 4.693 2.924", "Ga 6.474 1.867 2.956", "Ga 8.033 4.650 3.012", "Ga -0.077 7.483 2.985", "In 1.667 -0.954 2.972", "Ga 3.301 7.504 2.982", "Ga 4.919 -0.929 2.955", "Ga 6.465 -3.736 2.972", "Ga 8.107 -0.887 2.958", "In 0.007 1.915 2.935", "Ga 1.603 4.698 2.945", "N 3.236 1.689 4.879", "N 4.969 4.750 4.880", "N 6.444 1.868 4.929", "N 8.101 4.690 4.988", "N -0.167 7.565 4.918", "N 1.630 -0.967 5.100", "N 3.373 7.571 4.928", "N 4.883 -0.935 4.928", "N 6.524 -3.711 4.974", "N 8.104 -0.911 4.940", "N 0.032 1.860 5.062", "N 1.485 4.596 4.862", "Ga 1.629 0.896 5.661", "In 3.249 3.695 5.586", "Ga 4.864 0.904 5.578", "Ga 6.480 3.732 5.565", "Ga 8.051 0.957 5.599", "Ga -0.015 9.362 5.614", "In 1.592 6.583 5.582", "Ga 3.294 -1.851 5.630", "Ga 4.904 6.565 5.578", "Ga 6.496 -1.826 5.567", "Ga 8.137 -4.675 5.576", "Ga -0.048 3.731 5.625", "N 1.648 0.916 7.621", "N 3.174 3.698 7.720", "N 4.827 0.952 7.552", "N 6.349 3.660 7.517", "N 8.104 0.986 7.569", "N 0.140 9.261 7.558", "N 1.591 6.517 7.718", "N 3.272 -1.884 7.588", "N 4.724 6.455 7.557", "N 6.488 -1.677 7.538", "N 8.255 -4.627 7.498", "N 0.005 3.767 7.589", "Ga 3.234 1.837 8.272", "Ga 4.803 4.600 8.232", "Ga 6.446 1.834 8.211", "In 8.115 4.632 8.232", "Ga 0.001 7.471 8.277", "Ga 1.653 -0.956 8.238", "Ga 3.185 7.494 8.232", "Ga 4.830 -0.881 8.202", "In 6.486 -3.710 8.167", "Ga 8.150 -0.866 8.196", "Ga 0.059 1.902 8.229", "Ga 1.596 4.670 8.301", "N 3.221 1.833 10.227", "N 4.869 4.478 10.188", "N 6.485 1.819 10.189", "N 8.122 4.640 10.360", "N -0.013 7.515 10.249", "N 1.578 -0.919 10.220", "N 3.103 7.580 10.179", "N 4.726 -0.855 10.153", "N 6.635 -3.814 10.283", "N 8.271 -0.840 10.142", "N 0.040 1.887 10.209", "N 1.634 4.687 10.261", "Ga 1.619 0.929 10.870", "Ga 3.206 3.676 10.838", "Ga 4.839 0.959 10.867", "Ga 6.508 3.662 10.870", "Ga 8.124 0.960 10.854", "Ga 0.023 9.351 10.916", "Ga 1.584 6.560 10.876", "Ga 3.189 -1.827 10.856", "In 4.816 6.503 10.827", "In 6.509 -1.782 10.850", "Ga 8.209 -4.717 10.891", "Ga 0.027 3.746 10.872", "N 1.631 0.921 12.850", "N 3.106 3.647 12.781", "N 4.863 0.967 12.842", "N 6.594 3.652 12.813", "N 8.111 0.932 12.820", "N 0.054 9.339 12.894", "N 1.610 6.538 12.864", "N 3.262 -1.837 12.832", "N 4.743 6.606 12.920", "N 6.488 -1.687 12.957", "N 8.251 -4.751 12.831", "N -0.043 3.727 12.852", "Ga 3.232 1.848 13.481", "In 4.834 4.607 13.555", "Ga 6.510 1.837 13.502", "Ga 8.137 4.649 13.461", "Ga -0.019 7.460 13.456", "Ga 1.660 -0.926 13.483", "Ga 3.200 7.544 13.506", "Ga 4.849 -0.873 13.531", "In 6.529 -3.714 13.547", "Ga 8.130 -0.886 13.532", "Ga 0.038 1.859 13.513", "Ga 1.588 4.640 13.462", "N 3.292 1.886 15.452", "N 4.826 4.691 15.683", "N 6.469 1.887 15.481", "N 7.932 4.766 15.411", "N -0.133 7.402 15.386", "N 1.765 -0.873 15.442", "N 3.355 7.574 15.457", "N 4.916 -0.890 15.497", "N 6.488 -3.703 15.673", "N 8.103 -0.937 15.493", "N -0.015 1.844 15.502", "N 1.632 4.517 15.422"]}, "run_times": ["r²SCAN relaxation of the perfect crystal, in the DFT code (4 atoms): 12 s on 8 vCPUs (AMD EPYC).", "r²SCAN relaxation and single point of the perfect alloy, in the DFT code, 3 runs (144 atoms): 343 to 723 s each on 16 vCPUs (AMD EPYC).", "r²SCAN relaxation and single point of the alloy, slipped on one plane, in the DFT code, 54 runs (144 atoms): 328 to 680 s each on 16 vCPUs (AMD EPYC).", "HSE06 single points on r²SCAN's structures, in the DFT code (144 atoms): 186 s on one H200.", "PBEsol search for the perfect crystal's volume, in the DFT code (4 atoms): 4 s on 8 vCPUs (AMD EPYC).", "PBEsol single points on r²SCAN's structures, in the DFT code, 19 runs (144 atoms): 153 to 193 s each on 16 vCPUs (AMD EPYC)."]}